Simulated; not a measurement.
{"formula": "Rb3SrHg2Cl9", "space_group": "P-3m1", "property": "relaxed structure and formation energy", "method": {"name": "r²SCAN+rVV10", "program": "dft"}, "notes": ["A learned potential took the relaxation's first steps, and DFT finished it. No distortion of lower symmetry was looked for, except any that an order of spins or orbitals brings, so the crystal may be unstable against one.", "The values with spin–orbit coupling rest on a further run, with no atom moved. All the others leave it out.", "The hull is built from a list of measured and predicted phases of these elements, in the same method. Most of those were relaxed by a learned potential and then loosely by DFT, which in a few left the potential's cell as it was.", "A label such as Rb1 counts that element's sites, in the structure's order.", "The formation energy is relative to bcc Rb, fcc Sr (ferromagnetic in r²SCAN+rVV10, unlike the real metal; the moments lower that metal by about 8 meV per Sr atom), solid Hg and Cl₂ molecules.", "Our list of phases has no other structure of this formula, so none was compared.", "The gap of a halide in r²SCAN+rVV10 is typically 25 to 35% too narrow, by our tests."], "values": {"formation_energy_eV_per_atom": -1.814, "energy_above_hull_meV_per_atom": 67, "cohesive_energy_eV_per_atom": 3.0, "band_gap_eV": 1.83, "gap_is_direct": false, "least_direct_gap_eV": 1.84, "density_g_per_cm3": 3.8, "volume_Å3_per_atom": 31.0, "magnetic_order": "none", "formation_energy_with_spin_orbit_eV_per_atom": -1.81, "band_gap_with_spin_orbit_eV": 1.78, "least_direct_gap_with_spin_orbit_eV": 1.78, "dimensions_of_bonding": 3, "is_polar": false, "nearest_neighbours_Å": {"Hg–Cl": 2.61, "Sr–Cl": 2.8, "Rb–Cl": 3.52}, "neighbours": {"Rb1": "12 Cl (6 at 3.72 and 6 at 3.76 Å) [RbCl₁₂ cuboctahedron]", "Rb2": "9 Cl (3 at 3.52 and 6 at 3.77 Å) [3 more Cl at 4.29 Å]", "Sr": "6 Cl at 2.80 Å [SrCl₆ octahedron, angles 85 to 95°]", "Hg": "6 Cl (3 at 2.61 and 3 at 2.66 Å) [HgCl₆ octahedron]", "Cl1": "2 Hg at 2.66 Å (180° apart) and 4 Rb (2 at 3.52 and 2 at 3.76 Å)", "Cl2": "1 Hg at 2.61 Å, 1 Sr at 2.80 Å and 3 Rb (1 at 3.72 and 2 at 3.77 Å)"}, "lowest_mixture_of_other_formulas": [{"formula": "RbHgCl3", "space_group": "Pnma", "share_of_atoms": 0.611, "formation_energy_eV_per_atom": -1.474, "structure_is_by_analogy": true}, {"formula": "RbSr2Cl5", "space_group": "P2_1/c", "share_of_atoms": 0.267, "formation_energy_eV_per_atom": -2.795, "structure_is_from": "the Materials Project"}, {"formula": "Rb4HgCl6", "space_group": "R-3c", "share_of_atoms": 0.122, "formation_energy_eV_per_atom": -1.927, "structure_is_by_analogy": true}], "energy_above_that_mixture_meV_per_atom": 67}, "structure": {"cell": {"a": 7.519, "c": 9.497}, "sites": [["Rb", "1a", 0, 0, 0], ["Rb", "2d", "1/3", "2/3", 0.2922], ["Sr", "1b", 0, 0, 0.5], ["Hg", "2d", "1/3", "2/3", 0.8386], ["Cl", "3e", 0.5, 0, 0], ["Cl", "6i", 0.1681, 0.8319, 0.683]], "relaxed_in": "r²SCAN+rVV10", "before_relaxation": {"source": "a calculated one from the Alexandria database", "space_group": "P-3m1", "cell": {"a": 7.673, "c": 9.688}, "sites": [["Rb", "1a", 0, 0, 0], ["Rb", "2d", "1/3", "2/3", 0.2842], ["Sr", "1b", 0, 0, 0.5], ["Hg", "2d", "1/3", "2/3", 0.8359], ["Cl", "3e", 0.5, 0, 0], ["Cl", "6i", 0.1673, 0.8327, 0.6831]]}}, "notes_on_the_results": {"notes": ["Through its 6 Cl, Sr shares corners with 6 Hg. Through its 6 Cl, Hg shares corners with 3 Sr and 3 Hg (Hg–Cl–Hg 180°). That count leaves out Rb.", "No moments survive from a start with parallel spins.", "The band gap is indirect, from L to Γ. The least direct gap lies at Γ."], "on_the_method": {"known_error": "On compounds with a large volume per atom in our tests, it missed measured formation enthalpies by 0.06 eV per atom and volumes by 1.7% on average. Its competing phases and elements may have used any of our builds. Put on one zero, their energies agreed within 0.13 meV per atom in nine of ten, but about one magnetic run in fifty ended in another state."}}, "run_times": {"relaxation_and_ground_state": ["The learned potential PET-MAD, first guess at the structure, which DFT may not use (15 atoms): 10 s on 4 vCPUs (AMD EPYC).", "r²SCAN+rVV10 single point, 2 runs (15 atoms, 18 k-points): 8 s and 15 s (spin-polarised) on 4 vCPUs (AMD EPYC).", "r²SCAN+rVV10 relaxation (15 atoms, 18 k-points, 6 steps): 16 s on 4 vCPUs (AMD EPYC).", "r²SCAN+rVV10 relaxation (15 atoms, 100 k-points, 2 steps): 6 s on 16 vCPUs (AMD EPYC).", "r²SCAN+rVV10 single point with band energies (15 atoms, 18 k-points, bands at 25 k-points): 10 s on 16 vCPUs (Intel Xeon).", "r²SCAN+rVV10 single point with band energies (15 atoms, 18 k-points, bands at 8 k-points): 7 s on 4 vCPUs (AMD EPYC).", "r²SCAN+rVV10+SOC single point with band energies (15 atoms, 18 k-points, bands at 9 k-points): 11 s on 16 vCPUs (Intel Xeon).", "Together these used 11 vCPU-minutes."]}}